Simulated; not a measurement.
{"formula": "V4Ru5Ga", "space_group": "P4/mmm", "property": "magnetocrystalline anisotropy and orbital moments", "method": {"name": "r²SCAN with spin–orbit coupling, in the projected form, by second variation, summed by tetrahedra", "program": "dft", "known_error": "On 20 ferromagnetic metals in our tests, given their measured structures and orders, it had the measured easy direction for 16 and the anisotropy constant within a factor of two for 10, but another order can reverse its sign. r²SCAN has no unique form for spins that can tilt. On 60 random magnets with small cells, in the DFT code but with smearing, older PAW data and coarser k-meshes, the spin–orbit part in its multicollinear form, which we trust less, differed from the projected form's by a median of 21%, and had the other sign for 6. In the projected form, second variation came within 10% of self-consistent runs for 56 of the 58 of those that had both."}, "notes": ["The anisotropy field is 2K/M, the magnetic hardness is √(K/μ₀M²), and the bound on the energy product is for a coercivity as large as that field.", "The anisotropy is for 0 K, and includes the dipolar energy. We haven't tested the orbital moments against measurements.", "An element's sites are numbered as they come in the structure.", "The remaining notes are on the crystal's structure and ground state.", "r²SCAN can give a metal moments that are too large, or that the real one lacks, and can choose the wrong order."], "caution": "The crystal's structure or ground state is in some doubt; see the notes after the results.", "values": {"anisotropy_constant_MJ_per_m3": 0.13, "anisotropy_energy_meV_per_magnetic_atom": 0.028, "easy_axis": "c", "direction_is_clear_of_the_k_point_error": true, "anisotropy_field_T": 1.6, "magnetic_hardness_parameter": 2.0, "bound_on_the_energy_product_kJ_per_m3": 8, "spin_magnetisation_T": 0.21, "orbital_moments_μB": {"spins along c": {"V1": -0.003, "V2": -0.001, "Ru1": 0.008, "Ru2": 0.012, "Ru3": 0.009}, "spins along a": {"V1": -0.001, "V2": -0.004, "Ru1": 0.008, "Ru2": 0.011, "Ru3": 0.01}}}, "structure": {"cell": {"a": 2.993, "c": 14.966}, "sites": [["V", "2g", 0, 0, 0.1007], ["V", "2g", 0, 0, 0.3028], ["Ru", "1c", 0.5, 0.5, 0], ["Ru", "2h", 0.5, 0.5, 0.1972], ["Ru", "2h", 0.5, 0.5, 0.3969], ["Ga", "1b", 0, 0, 0.5]], "relaxed_in": "r²SCAN", "starting_structure": "a calculated one from the Alexandria database"}, "ground_state": {"method": "r²SCAN", "program": "dft", "energy_above_hull_meV_per_atom": 35, "magnetic_order": "ferromagnetic", "kind_of_order_is_decided_in_this_method": false}, "notes_on_the_results": {"notes": ["Spin–orbit coupling is added to the collinear state by second variation. In r²SCAN the spin moments within atomic spheres are V1 0.65, V2 0.70, Ru1 −0.12, Ru2 −0.12, Ru3 −0.12 μB.", "The easy axis is c. Spins at right angles to it, along a, cost 0.0280 meV per magnetic atom more, so K = 0.134 MJ/m³, to within about 0.019 from the k-points and how they are summed.", "In meV per magnetic atom, the energy along a less that along c is made of +0.0314 from spin–orbit coupling in second variation with smearing, −0.0019 from removing the smearing and −0.0014 from the dipolar fields between the atoms (without a sample's shape). Half the change in each element's spin–orbit energy is V −0.0039, Ru +0.0326, Ga +0.0001. That splits what two elements cause together equally between them, and would add up to the first part if second order were exact.", "Orbital moments are means over a site's atoms, projected on orthogonalised (Löwdin) atomic orbitals, in second variation, and positive where parallel to the atom's spin.", "The dipolar part is summed over the spin density of the run without spin–orbit coupling. It leaves out each atom's field on itself, taking an atom to be all the points that lie nearest to it.", "In its projected form, r²SCAN sees the spin density only along the direction that is being tested, so a tilt of the spins away from that direction has no exchange field.", "The finest k-mesh has 4,056 points. The directions' energies are summed on it by tetrahedra, which have no smearing but converge more slowly with the k-mesh. The density, the spin and orbital moments and the elements' shares have a Gaussian smearing of 0.1 eV. The PAW data and the cutoff, of 495 eV, are the defaults of the DFT code.", "The remaining notes are on the crystal's structure and ground state.", "The magnetic order is undecided, since the lowest states are too close to rank with confidence."]}, "run_times": {"this_property": ["r²SCAN single point (10 atoms, 507 k-points, spin-polarised): 28 s on 4 vCPUs (Intel Xeon).", "NumPy and SciPy, dipolar sum over the spin density: 4 s on 4 vCPUs (Intel Xeon).", "r²SCAN single point with force-theorem magnetic anisotropy, continued from the converged state (10 atoms, 507 k-points, 4,056-point k-mesh for the non-self-consistent bands, spin-polarised): 4.1 min on 4 vCPUs (Intel Xeon).", "Together these used 19 vCPU-minutes."]}}